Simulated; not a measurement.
{"formula": "CaAg2O4", "space_group": "I4_1/a", "property": "infrared spectrum", "method": {"name": "r²SCAN, from the harmonic vibrations at Γ and the Born charges", "program": "dft", "known_error": "In our tests of r²SCAN on 200 measured infrared and Raman lines of 41 crystals, half of the frequencies were within 1.6% and nine in ten within 7%, soft ones worst, but no intensity was compared with a measurement."}, "notes": ["By symmetry, the optical modes are 3Ag + 4Bg + 4Eg, seen in Raman spectra alone; 6Au + 6Eu, seen in infrared spectra alone; and 6Bu, seen in neither.", "Only a few kinds of bond are examined in naming a mode's motion, so it may also stretch others.", "The lines are at their harmonic, transverse frequencies. Stability away from Γ wasn't calculated. Intensities are areas, averaged over directions and for a mole of the formula as it's written. A relative one has the largest as 100, and is null where symmetry forbids the line. Brackets give the direction of the field that is absorbed. Only the main shares of the kinetic energy are given.", "The remaining notes are on the crystal's structure and ground state.", "In our tests on oxides and fluorides of Cu or Ag that is beyond divalent, the gap in r²SCAN was typically 45 to 65% narrower than HSE06's, which may itself be too wide."], "caution": "The crystal's structure or ground state is in some doubt; see the notes after the results.", "structure": {"origin_choice": 2, "cell": {"a": 5.939, "c": 10.056}, "sites": [["Ag", "8c", 0, 0, 0], ["Ca", "4b", 0, 0.25, 0.625], ["O", "16f", 0.1488, 0.0456, 0.8233]], "relaxed_in": "r²SCAN", "starting_structure": "a calculated one from the Materials Project"}, "values": {"infrared_active_lines": 12, "strongest_line_cm-1": 598, "its_intensity_km_per_mol": 1038, "total_intensity_km_per_mol": 3220, "highest_polar_longitudinal_frequency_cm-1": 651, "lines": [{"frequency_cm-1": 131, "symmetry": "Bu", "relative_intensity": null, "raman_active": false, "kinetic_energy": "Ag 85%, O 15%"}, {"frequency_cm-1": 143, "symmetry": "Eu (⊥ c)", "relative_intensity": 0, "raman_active": false, "kinetic_energy": "Ag 89%"}, {"frequency_cm-1": 148, "symmetry": "Au (∥ c)", "relative_intensity": 2, "raman_active": false, "kinetic_energy": "Ag 78%, Ca 16%"}, {"frequency_cm-1": 158, "symmetry": "Au (∥ c)", "relative_intensity": 0, "raman_active": false, "kinetic_energy": "Ag 75%, O 22%"}, {"frequency_cm-1": 165, "symmetry": "Bu", "relative_intensity": null, "raman_active": false, "kinetic_energy": "Ag 90%"}, {"frequency_cm-1": 175, "symmetry": "Eu (⊥ c)", "relative_intensity": 13, "raman_active": false, "kinetic_energy": "Ca 47%, Ag 47%"}, {"frequency_cm-1": 181, "symmetry": "Au (∥ c)", "relative_intensity": 8, "raman_active": false, "kinetic_energy": "Ca 67%, Ag 32%"}, {"frequency_cm-1": 201, "symmetry": "Bg", "relative_intensity": null, "raman_active": true, "kinetic_energy": "Ca 100%"}, {"frequency_cm-1": 205, "symmetry": "Eg", "relative_intensity": null, "raman_active": true, "kinetic_energy": "Ca 92%"}, {"frequency_cm-1": 220, "symmetry": "Ag", "relative_intensity": null, "raman_active": true, "kinetic_energy": "O 100%"}, {"frequency_cm-1": 229, "symmetry": "Eu (⊥ c)", "relative_intensity": 14, "raman_active": false, "kinetic_energy": "Ag 56%, Ca 32%"}, {"frequency_cm-1": 269, "symmetry": "Eg", "relative_intensity": null, "raman_active": true, "kinetic_energy": "O 92%"}, {"frequency_cm-1": 281, "symmetry": "Bg", "relative_intensity": null, "raman_active": true, "kinetic_energy": "O 100%"}, {"frequency_cm-1": 283, "symmetry": "Bu", "relative_intensity": null, "raman_active": false, "kinetic_energy": "Ag 93%"}, {"frequency_cm-1": 327, "symmetry": "Eu (⊥ c)", "relative_intensity": 28, "raman_active": false, "kinetic_energy": "O 91%"}, {"frequency_cm-1": 354, "symmetry": "Au (∥ c)", "relative_intensity": 9, "raman_active": false, "kinetic_energy": "O 90%"}, {"frequency_cm-1": 370, "symmetry": "Bu", "relative_intensity": null, "raman_active": false, "kinetic_energy": "O 93%"}, {"frequency_cm-1": 439, "symmetry": "Eg", "relative_intensity": null, "raman_active": true, "kinetic_energy": "O 100%", "motion": "stretches Ag–O"}, {"frequency_cm-1": 449, "symmetry": "Bg", "relative_intensity": null, "raman_active": true, "kinetic_energy": "O 100%", "motion": "stretches Ag–O"}, {"frequency_cm-1": 472, "symmetry": "Ag", "relative_intensity": null, "raman_active": true, "kinetic_energy": "O 100%", "motion": "stretches Ag–O"}, {"frequency_cm-1": 512, "symmetry": "Bu", "relative_intensity": null, "raman_active": false, "kinetic_energy": "O 87%", "motion": "stretches Ag–O"}, {"frequency_cm-1": 524, "symmetry": "Eu (⊥ c)", "relative_intensity": 58, "raman_active": false, "kinetic_energy": "O 79%, Ag 21%", "motion": "stretches Ag–O"}, {"frequency_cm-1": 532, "symmetry": "Ag", "relative_intensity": null, "raman_active": true, "kinetic_energy": "O 100%", "motion": "stretches Ag–O"}, {"frequency_cm-1": 548, "symmetry": "Eg", "relative_intensity": null, "raman_active": true, "kinetic_energy": "O 100%", "motion": "stretches Ag–O"}, {"frequency_cm-1": 554, "symmetry": "Au (∥ c)", "relative_intensity": 2, "raman_active": false, "kinetic_energy": "O 77%, Ag 23%", "motion": "stretches Ag–O"}, {"frequency_cm-1": 580, "symmetry": "Bg", "relative_intensity": null, "raman_active": true, "kinetic_energy": "O 100%", "motion": "stretches Ag–O"}, {"frequency_cm-1": 595, "symmetry": "Eu (⊥ c)", "relative_intensity": 77, "raman_active": false, "kinetic_energy": "O 85%, Ag 15%", "motion": "stretches Ag–O"}, {"frequency_cm-1": 598, "symmetry": "Au (∥ c)", "relative_intensity": 100, "raman_active": false, "kinetic_energy": "O 84%, Ag 16%", "motion": "stretches Ag–O"}, {"frequency_cm-1": 609, "symmetry": "Bu", "relative_intensity": null, "raman_active": false, "kinetic_energy": "O 89%", "motion": "stretches Ag–O"}]}, "ground_state": {"method": "r²SCAN", "program": "dft", "energy_above_hull_meV_per_atom": 0, "magnetic_order": "none"}, "notes_on_the_results": {"notes": ["The Born charges, as means over directions and each element's atoms, are 2.05 for Ag, 2.61 for Ca and −1.68 for O. A line's dipole needn't follow from the mean Born charges, since their principal values run from 0.59 to 3.11 for Ag and from −2.64 to −1.03 for O.", "The remaining notes are on the crystal's structure and ground state.", "Learned potentials relaxed some other structures of this formula and put them higher, and DFT didn't calculate them, so one may still be lower."]}, "run_times": {"this_property": ["r²SCAN DFPT Γ-point phonons, permittivity and Born charges with their ground state (14 atoms, 128 k-points, further k-points of its own for the field's response): 41 s on 16 vCPUs (AMD EPYC)."]}}